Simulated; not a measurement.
{"material": "amorphous SiO₂/largely crystalline HfO₂ with an oxide layer of Ag, at 10.9×10¹⁴ cations/cm²", "family": "thinner and thicker dipole layers between amorphous silica and largely crystalline hafnia", "design": {"dopant": "Ag", "codopant": null, "share": 50, "cations": 12}, "added_cations_1e14_per_cm2": {"Ag": 10.88}, "method": "Learned potentials made this structure. NEP89 quenched the two films, and PET-MAD relaxed them, and then, with every mass set to 25 u, melted the middle of the stack at 5000 K, held it at 3200 K for 4.5 ps, cooled it to 1400 K in 9 ps and then to 100 K, and relaxed it. r²SCAN at 500 eV (PAW, Γ point, dipole correction) then relaxed it for up to 12 steps, towards 0.12 eV/Å. Atoms tagged 0 stayed where the potentials put them, and those tagged 2 moved as one body. The undoped stacks' and crystalline oxides' values were calculated beforehand in the DFT code, with the same PAW files. A threshold shift is the vacuum step of a blank, which is the same stack with a layer of HfO₂, less this stack's. The blank's layer has as many cations as this one. What HSE06 adds to the blank is taken from a blank with eight. No cell was tested for whether bonds still join the silica to the hafnia.", "check_against_measurements": "At this dose the method failed its check. With La, Al and Y, mean shifts from the blank were 0.37 V off, where predicting no shift gives 0.29, though the three came out in the measured order. From the stack with no layer, which wasn't the check's zero, they were 0.20 V off. The measured values were interpolated or scaled from other doses, and the other elements and quantities are unchecked at this one. No measured shift was compared for Ag.", "limits": "There is no silicon channel, gate metal or fixed charge, and the layer was put at the interface by hand. The potentials have no explicit long-range electrostatics. PET-MAD's energies favour large dipoles more than r²SCAN's do, so it probably exaggerates differences between layers. The slab's free faces can set its gap. The melt's height is fixed by an assumed volume for each oxide, which the added thickness mostly repeats.", "note": "This is one small glass. Its step scatters from glass to glass by 0.6 to 1.2 V, depending on the layer, so only the mean of many is a prediction. A state's shares are as the DFT code divides it among the atoms, and another division would give other shares.", "zero_of_the_shifts": "The blank only adds HfO₂ to HfO₂, which should shift nothing, yet its vacuum step lies 0.41 ± 0.05 V from that of the stack with no layer, for an unknown cause. So the zero of these shifts is unsure by about that much, and those from the blank were mostly more negative than the measured ones.", "threshold_shift_of_all_cells_V": {"mean": -1.134, "standard_error": 0.082, "cells": 111, "mean_from_the_stack_with_no_layer": -0.73}, "r2SCAN": {"vacuum_step_hafnia_less_silica_eV": -1.249, "slab_gap_eV": 1.391, "highest_filled_state_shares": {"O": 0.43, "Si": 0.03, "Hf": 0.0, "Ag": 0.54}, "lowest_empty_state_shares": {"O": 0.36, "Si": 0.04, "Hf": 0.02, "Ag": 0.58}, "threshold_shift_V": 0.549, "largest_force_left_eV_per_angstrom": 0.102, "dopants": {"Ag": {"effective_coordination_number": 2.79, "oxygen_bond_angstrom": 2.261, "share_of_its_oxygens_on_Si": 0.65, "share_of_its_oxygens_on_Hf": 0.5}}, "Si_O_Si_bridges": 41, "oxygens_on_one_Si": 14, "O_O_bonds": 0}, "structure_from_the_learned_potentials": {"cell_angstrom": [10.5, 10.5, 30.0], "elements": "O O O O O O Si Si O Si Si O Si Si O O O Si O O O O O Si O Si O O O O O O Si O O Si Si Si O Si O O O O Si O O O Si O O Si Si Si O Si O O O Si O Si O O O Si O O O Si O O O Hf O Hf O O Hf O O O O O Hf Hf O O O O O O Hf O Hf O O O O Hf O O O O O O Hf Hf Hf Hf O O Hf O O O Hf Hf O O O Hf O O O Hf Hf Hf O Hf O O O Hf Hf O O Hf O O O O O Hf O Ag O Ag Ag Ag Ag Ag O Ag Ag O Ag O O Ag Ag Ag", "tags": "010010110101110000001111100001100101110110010101000011100010001111111111211221122212122212112112111122211112121122222122212122222121121112112111111111111111111111", "positions_angstrom": [[6.141, 8.973, 7.605], [10.37, 3.432, 11.859], [9.391, 1.949, 9.364], [10.166, 5.298, 6.558], [0.932, 7.781, 10.164], [6.963, 2.756, 8.717], [8.336, 3.195, 9.505], [9.249, 6.203, 17.46], [1.742, 6.793, 5.786], [4.421, 8.734, 10.82], [8.683, 5.002, 7.165], [8.609, 0.535, 11.396], [8.865, 3.552, 12.457], [1.948, 9.355, 12.757], [5.403, 3.307, 6.759], [3.148, 7.397, 7.963], [1.824, 9.548, 8.288], [3.17, 6.574, 6.559], [3.683, 3.306, 8.737], [4.172, 9.455, 9.354], [5.663, 9.244, 11.788], [8.806, 2.694, 13.825], [9.212, 7.181, 11.517], [3.762, 3.27, 10.376], [4.648, 7.155, 10.535], [0.199, 6.823, 6.309], [8.494, 9.266, 6.881], [4.538, 7.1, 5.83], [6.724, 8.22, 5.309], [4.297, 1.872, 10.925], [2.217, 3.531, 10.866], [7.877, 6.436, 6.943], [0.592, 8.653, 8.875], [1.887, 4.09, 13.494], [10.077, 9.801, 9.358], [9.002, 0.41, 9.884], [0.347, 7.184, 11.541], [6.421, 8.819, 13.225], [7.638, 0.006, 9.119], [7.871, 6.381, 11.994], [5.041, 5.377, 18.912], [3.407, 5.007, 6.81], [8.854, 4.558, 8.738], [0.991, 5.735, 11.636], [5.357, 8.448, 6.248], [8.412, 5.091, 12.827], [4.016, 9.436, 6.59], [2.62, 9.523, 14.205], [8.147, 7.855, 6.099], [7.968, 3.675, 6.479], [6.979, 1.038, 6.771], [7.304, 10.127, 7.592], [2.692, 0.068, 15.462], [5.416, 5.777, 10.214], [7.642, 9.73, 13.692], [4.506, 4.257, 7.726], [0.11, 7.644, 7.711], [5.345, 5.358, 8.639], [6.928, 7.266, 12.977], [3.329, 9.028, 8.038], [9.567, 7.525, 5.331], [6.842, 2.643, 7.107], [7.957, 3.308, 11.09], [1.604, 5.316, 18.983], [3.09, 8.97, 11.678], [5.458, 9.736, 15.928], [4.648, 4.544, 10.962], [10.143, 4.801, 17.34], [6.95, 5.946, 10.719], [1.279, 4.21, 12.036], [0.888, 8.086, 12.776], [1.133, 0.179, 12.378], [10.305, 3.58, 24.689], [10.093, 9.167, 19.212], [6.001, 0.77, 15.785], [10.303, 10.27, 23.164], [5.054, 9.152, 22.876], [6.837, 5.484, 20.954], [4.883, 6.551, 20.537], [5.053, 6.43, 22.677], [5.054, 3.9, 22.867], [6.801, 3.581, 24.686], [1.264, 10.232, 19.016], [8.553, 9.155, 22.871], [5.174, 1.283, 20.576], [6.803, 5.019, 23.157], [10.306, 6.386, 24.629], [10.301, 1.137, 24.64], [6.885, 2.589, 20.725], [1.552, 9.15, 22.872], [1.784, 2.729, 19.254], [5.34, 0.402, 18.829], [1.552, 7.678, 24.26], [3.315, 0.426, 21.012], [3.322, 4.143, 18.86], [8.554, 3.905, 22.875], [5.402, 8.899, 14.502], [10.216, 5.166, 20.9], [5.695, 8.143, 19.881], [6.735, 9.49, 18.974], [5.061, 1.179, 22.68], [8.553, 6.432, 22.674], [3.3, 8.826, 24.691], [8.448, 6.487, 16.105], [3.271, 5.167, 21.042], [0.029, 7.701, 20.565], [5.06, 2.58, 16.054], [1.553, 2.431, 24.265], [0.023, 3.874, 19.319], [5.053, 7.679, 24.263], [3.454, 1.475, 15.051], [5.693, 3.742, 14.659], [10.306, 5.017, 23.157], [3.304, 6.384, 24.633], [1.558, 6.427, 22.675], [10.302, 8.827, 24.688], [3.303, 10.264, 23.162], [8.631, 6.61, 20.591], [6.803, 6.387, 24.632], [6.804, 8.828, 24.689], [8.554, 1.185, 22.68], [1.44, 1.068, 20.478], [1.555, 3.898, 22.871], [6.872, 0.049, 20.979], [3.305, 3.578, 24.688], [3.304, 5.016, 23.158], [8.552, 7.682, 24.259], [5.055, 2.433, 24.262], [3.306, 1.136, 24.632], [8.573, 1.446, 20.509], [1.549, 1.178, 22.682], [8.615, 0.168, 18.802], [6.404, 8.999, 17.02], [6.804, 10.27, 23.164], [6.704, 3.98, 19.239], [10.184, 10.427, 21.015], [1.243, 0.369, 16.06], [8.554, 2.432, 24.266], [6.389, 3.176, 17.458], [10.352, 2.422, 20.775], [6.808, 1.138, 24.64], [8.665, 3.046, 19.031], [4.687, 3.004, 19.73], [1.653, 6.517, 20.583], [8.276, 5.723, 18.767], [10.343, 1.401, 14.872], [3.855, 9.818, 16.414], [8.544, 8.6, 15.41], [6.92, 5.288, 15.318], [9.308, 3.836, 15.597], [3.404, 9.339, 18.682], [1.231, 1.344, 10.51], [3.153, 7.656, 20.2], [8.02, 1.437, 16.903], [3.991, 4.38, 13.641], [8.247, 8.361, 19.854], [6.413, 1.187, 11.365], [3.526, 3.563, 17.003], [10.014, 7.594, 17.862], [1.688, 3.441, 15.654], [9.621, 10.034, 13.066], [3.836, 1.586, 12.958]]}, "structure_after_r2SCAN": {"cell_angstrom": [10.5, 10.5, 30.0], "elements": "O O O O O O Si Si O Si Si O Si Si O O O Si O O O O O Si O Si O O O O O O Si O O Si Si Si O Si O O O O Si O O O Si O O Si Si Si O Si O O O Si O Si O O O Si O O O Si O O O Hf O Hf O O Hf O O O O O Hf Hf O O O O O O Hf O Hf O O O O Hf O O O O O O Hf Hf Hf Hf O O Hf O O O Hf Hf O O O Hf O O O Hf Hf Hf O Hf O O O Hf Hf O O Hf O O O O O Hf O Ag O Ag Ag Ag Ag Ag O Ag Ag O Ag O O Ag Ag Ag", "tags": "010010110101110000001111100001100101110110010101000011100010001111111111211221122212122212112112111122211112121122222122212122222121121112112111111111111111111111", "positions_angstrom": [[6.141, 8.973, 7.605], [10.374, 3.216, 11.977], [9.391, 1.949, 9.364], [10.166, 5.298, 6.558], [0.948, 7.774, 10.149], [6.963, 2.756, 8.717], [8.337, 3.183, 9.484], [9.025, 5.936, 17.323], [1.742, 6.793, 5.786], [4.388, 8.685, 10.798], [8.683, 5.002, 7.165], [8.707, 0.52, 11.413], [8.828, 3.444, 12.436], [1.872, 9.016, 12.772], [5.403, 3.307, 6.759], [3.148, 7.397, 7.963], [1.824, 9.548, 8.288], [3.17, 6.574, 6.559], [3.683, 3.306, 8.737], [4.172, 9.455, 9.354], [5.657, 9.158, 11.732], [8.576, 2.534, 13.739], [9.19, 7.126, 11.442], [3.788, 3.197, 10.366], [4.59, 7.104, 10.517], [0.199, 6.823, 6.309], [8.494, 9.266, 6.881], [4.538, 7.1, 5.83], [6.724, 8.22, 5.309], [4.431, 1.817, 10.837], [2.24, 3.318, 10.939], [7.877, 6.436, 6.943], [0.592, 8.653, 8.875], [1.752, 4.378, 13.423], [10.077, 9.801, 9.358], [9.006, 0.413, 9.882], [0.321, 6.985, 11.401], [6.349, 8.705, 13.176], [7.638, 0.006, 9.119], [7.879, 6.301, 11.964], [4.848, 5.079, 18.744], [3.407, 5.007, 6.81], [8.854, 4.558, 8.738], [0.788, 5.477, 11.186], [5.357, 8.448, 6.248], [8.477, 5.024, 12.778], [4.016, 9.436, 6.59], [2.438, 9.181, 14.261], [8.147, 7.855, 6.099], [7.968, 3.675, 6.479], [6.979, 1.038, 6.771], [7.304, 10.127, 7.592], [2.604, -0.138, 15.364], [5.38, 5.736, 10.219], [7.493, 9.694, 13.666], [4.506, 4.257, 7.726], [0.11, 7.644, 7.711], [5.345, 5.358, 8.639], [6.95, 7.186, 12.959], [3.329, 9.028, 8.038], [9.567, 7.525, 5.331], [6.842, 2.643, 7.107], [7.95, 3.288, 11.056], [1.45, 5.001, 18.811], [3.09, 8.928, 11.704], [5.347, 9.526, 15.839], [4.596, 4.51, 10.953], [9.929, 4.547, 17.241], [6.914, 5.884, 10.722], [1.214, 4.125, 11.948], [1.004, 7.624, 12.717], [0.93, -0.24, 12.425], [10.118, 3.277, 24.529], [9.905, 8.876, 19.093], [5.92, 0.544, 15.708], [10.116, 9.968, 23.004], [4.866, 8.849, 22.716], [6.649, 5.171, 20.808], [4.704, 6.231, 20.377], [4.866, 6.127, 22.517], [4.867, 3.598, 22.707], [6.614, 3.278, 24.527], [1.074, 9.928, 18.854], [8.366, 8.853, 22.711], [4.988, 0.989, 20.418], [6.616, 4.716, 22.997], [10.119, 6.084, 24.469], [10.114, 0.834, 24.481], [6.702, 2.283, 20.567], [1.365, 8.848, 22.712], [1.634, 2.416, 19.103], [5.163, 0.084, 18.697], [1.365, 7.375, 24.101], [3.133, 0.12, 20.856], [3.156, 3.822, 18.656], [8.367, 3.602, 22.715], [5.271, 8.714, 14.402], [10.041, 4.857, 20.731], [5.532, 7.812, 19.725], [6.569, 9.192, 18.862], [4.874, 0.876, 22.52], [8.366, 6.13, 22.514], [3.113, 8.524, 24.531], [8.248, 6.249, 15.963], [3.088, 4.853, 20.886], [-0.139, 7.383, 20.414], [4.972, 2.349, 15.862], [1.366, 2.128, 24.106], [-0.13, 3.562, 19.159], [4.866, 7.377, 24.104], [3.433, 1.179, 14.812], [5.588, 3.47, 14.418], [10.118, 4.714, 22.998], [3.117, 6.081, 24.473], [1.371, 6.125, 22.515], [10.114, 8.525, 24.528], [3.116, 9.962, 23.003], [8.455, 6.308, 20.438], [6.616, 6.084, 24.472], [6.617, 8.526, 24.53], [8.367, 0.882, 22.52], [1.272, 0.76, 20.307], [1.368, 3.595, 22.711], [6.686, -0.248, 20.832], [3.118, 3.275, 24.528], [3.117, 4.714, 22.998], [8.365, 7.38, 24.099], [4.868, 2.13, 24.102], [3.119, 0.833, 24.472], [8.395, 1.16, 20.358], [1.362, 0.875, 22.523], [8.433, -0.126, 18.664], [6.283, 8.732, 16.896], [6.616, 9.968, 23.005], [6.522, 3.689, 19.087], [10.008, 10.128, 20.869], [1.222, 0.363, 15.976], [8.367, 2.13, 24.106], [6.257, 2.923, 17.294], [10.186, 2.111, 20.61], [6.621, 0.835, 24.48], [8.493, 2.759, 18.9], [4.519, 2.702, 19.553], [1.48, 6.196, 20.419], [8.033, 5.467, 18.613], [10.164, 1.143, 14.736], [3.759, 9.653, 16.347], [8.476, 8.424, 15.384], [6.765, 5.039, 15.145], [9.185, 3.58, 15.502], [3.221, 8.976, 18.506], [1.245, 1.175, 10.819], [2.976, 7.35, 20.079], [7.983, 1.181, 16.72], [3.817, 4.269, 13.694], [8.074, 8.085, 19.785], [6.537, 1.14, 11.732], [3.395, 3.241, 16.808], [9.796, 7.317, 17.741], [1.598, 3.04, 15.309], [9.46, 9.686, 13.046], [3.892, 1.38, 12.788]]}, "run_times": ["melt and quench of 2 cells with the learned potential PET-MAD, 64 runs (162 atoms): 2,714 to 6,648 s each on 4 vCPUs (AMD EPYC, Intel Xeon).", "r²SCAN relaxation, 126 runs (162 atoms): 126 to 1,139 s each on 16 vCPUs (AMD EPYC, Intel Xeon).", "HSE06 single point, 3 runs (162 atoms): 479 to 527 s each on 16 vCPUs (AMD EPYC)."]}